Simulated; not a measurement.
{"formula": "Ni4Ga3Al", "space_group": "P4/mmm", "property": "electric field gradients and quadrupole couplings", "method": {"name": "r²SCAN", "program": "our DFT code", "known_error": "In our tests on 74 crystals, 83 quadrupole couplings of various elements lay typically 10% from the measured ones, and within 25% four times in five, though small ones can be far off."}, "notes": ["The gradients are for atoms at rest. Vzz is the tensor's principal value of largest size. A coupling is the size of eQVzz/h, for the isotope's tabulated quadrupole moment Q (Stone, IAEA, INDC(NDS)-0833, 2021). A site's number counts its element's sites in the structure's order."], "caution": "Some of these results are doubtful; see the notes after them.", "values": {"sites": {"Ni1": {"Vzz_1e21_V_per_m2": -0.07, "asymmetry": 0.0, "isotope": "61Ni", "quadrupole_coupling_size_MHz": 0.281, "highest_NQR_line_MHz": 0.14}, "Ni2": {"Vzz_1e21_V_per_m2": -0.14, "asymmetry": 0.0, "isotope": "61Ni", "quadrupole_coupling_size_MHz": 0.566, "highest_NQR_line_MHz": 0.283}, "Ga1": {"Vzz_1e21_V_per_m2": -0.03}, "Ga2": {"Vzz_1e21_V_per_m2": -0.61, "asymmetry": 0.0, "isotope": "69Ga", "quadrupole_coupling_size_MHz": 2.51, "highest_NQR_line_MHz": 1.25}, "Al": {"Vzz_1e21_V_per_m2": 0.43, "asymmetry": 0.0, "Vzz_axis": "along c", "isotope": "27Al", "quadrupole_coupling_size_MHz": 1.53, "highest_NQR_line_MHz": 0.46}}}, "structure": {"cell": {"a": 2.878, "c": 11.462}, "sites": [["Ni", "2g", 0, 0, 0.1254], ["Ni", "2g", 0, 0, 0.3759], ["Ga", "1c", 0.5, 0.5, 0], ["Ga", "2h", 0.5, 0.5, 0.2513], ["Al", "1d", 0.5, 0.5, 0.5]], "relaxed_in": "r²SCAN", "starting_structure": "a calculated one from the Alexandria database"}, "ground_state": {"method": "r²SCAN", "program": "our DFT code", "energy_above_hull_meV_per_atom": 28, "magnetic_order": "none"}, "notes_on_the_results": {"notes": ["By Löwdin's projections, Al's p orbital along the axis of Vzz holds 0.80 electrons, and the two across it 0.82 each on average. These counts move charge from anions to cations, so they compare only between sites with like neighbours, and to about 0.03 electron. In our tests an imbalance of under 0.2 electron followed the gradient poorly.", "The gradient at Ni1 and Ni2 is less sure than the known error says. In our repeats of gradients over 0.3 × 10²¹ V/m² that passed our other checks, our DFT code's and VASP's sizes differed by over a quarter at 17 of 48 sites of Ni and 12 of 44 of Ir, against 4% of all others.", "At Ni1, Ni2, Ga1 and Ga2, a coarser mesh of k-points may change the gradient by up to a quarter, or by 0.04 × 10²¹ V/m² where it is small.", "At Ga1 the asymmetry comes out as 0.00, and 69Ga's coupling and highest NQR line as 0.137 and 0.069 MHz. Only Vzz is given as a value, and it shows only that the gradient is near zero, since in a metal so small a one may be mostly the k-mesh's noise.", "The remaining notes are on the crystal's structure and ground state.", "Another structure of this formula, one from OQMD in space group R3, lies 15 meV per atom below the crystal."]}, "run_times": {"this_property": ["Our DFT code, r²SCAN single point with electric field gradients (8 atoms, 3,920 k-points): 19 s on 16 vCPUs (AMD EPYC).", "Our DFT code, r²SCAN single point with electric field gradients (8 atoms, 1,936 k-points): 29 s on 4 vCPUs (AMD EPYC).", "Our DFT code, r²SCAN single point (8 atoms, 864 k-points): 13 s on 4 vCPUs (AMD EPYC).", "Together these used 7.9 vCPU-minutes."]}}